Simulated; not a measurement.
{"formula": "MgCN2", "space_group": "R-3m", "property": "point defect", "of": {"defect": "Si on N's site"}, "method": {"name": "r²SCAN supercell at one k-point, searched from several starting structures in PBEsol, corrected for its size, and set against HSE06's band edges", "program": "VASP 6.6.1, with our DFT code for the band edges and the permittivity, and pydefect 0.10.1 for the correction", "known_error": "Twenty-four acceptors' levels were 0.26 eV from measured ones on average, and mostly too deep, and localised holes were up to 0.8 eV too deep; formation energies were 0.5 eV off for Schottky and Frenkel pairs, nearly all in halides, and a like calculation of neutral oxygen vacancies was 0.8 eV off."}, "notes": ["Charges from +3 to −1 were calculated, in a supercell of 60 atoms whose images lie 9.5 Å apart. There, at one mean-value k-point, away from Γ, VASP relaxed twelve defect structures with PBEsol, and then, with r²SCAN, the best at each charge that the defect held. A relaxation stops, often at its first step in the second functional, once it is predicted to gain under 4 meV more in the first or 8 meV in the second, and that gain is counted. One that runs out of steps may have up to 50 meV left. The size correction (after Kumagai and Oba) uses a static permittivity of 6.1 to 12.1 by axis.", "N₂ is taken as no richer than at 1000 K and 1 bar, and all else is at 0 K.", "The remaining notes are on the crystal's structure and ground state.", "The gap in r²SCAN is typically 20 to 30% too narrow, by our tests."], "caution": "Some of these results are doubtful; see the notes after them.", "values": {"host_band_gap_eV": 5.08, "stable_charges": [3, 1, 0, -1], "further_charges_may_be_stable": true, "transition_levels": [{"charges": "+3/+1", "above_valence_band_eV": 1.4, "below_conduction_band_eV": 3.68}, {"charges": "+1/0", "above_valence_band_eV": null, "below_conduction_band_eV": null}, {"charges": "0/-1", "above_valence_band_eV": 3.37, "below_conduction_band_eV": 1.72, "kind": "hole localised at the defect"}], "formation_energy_with_fermi_level_at_valence_band_top_eV": {"+3": 3.18, "+2": 4.59, "+1": 5.98, "0": 7.77, "-1": 11.14}, "formation_energy_with_fermi_level_in_mid_gap_eV": 7.77, "growth_for_these_energies": {"favours_the_defect": "most", "chemical_potentials_from_elements_at_0_K_eV": {"Si": -2.46, "N": -1.11}, "in_equilibrium_with": ["elemental C", "solid Mg₃N₂ from the Materials Project", "solid MgSiN₂ from the Materials Project"]}, "unpaired_electrons": {"+3": 0, "+1": 0, "0": 1, "-1": 0}, "capture_of_a_carrier": {"charge_before": 0, "captures": "electron", "zero_phonon_line_eV": 1.72, "relaxation_energy_eV": 0.74, "mean_phonon_energy_meV": 96, "huang_rhys_factor": 7.7, "classical_barrier_to_nonradiative_capture_eV": 0.32, "emission_peak_if_radiative_eV": 0.98, "emission_width_at_300_K_eV": 0.64}}, "structure": {"cell": {"a": 3.264, "c": 14.125}, "sites": [["Mg", "3a", 0, 0, 0], ["C", "3b", 0, 0, 0.5], ["N", "6c", 0, 0, 0.4134]], "relaxed_in": "r²SCAN", "starting_structure": "a calculated one from the Materials Project"}, "ground_state": {"method": "r²SCAN", "program": "our DFT code", "energy_above_hull_meV_per_atom": 0, "magnetic_order": "none"}, "notes_on_the_results": {"notes": ["Aligned by the mean electrostatic potential, HSE06's valence-band top lies 0.53 eV below r²SCAN's, and its conduction-band bottom 0.26 eV above r²SCAN's, whose gap is 4.29 eV with the supercell's settings. Unless it is said below, a deep level stays put while those edges move, so its depth changes by that edge's shift.", "The level (+3/+1) takes more than one electron at once, but there the charge +2 lies 0.01 eV higher, so near that a negative U isn't shown. The level (+1/0) isn't settled, since if the localised hole comes out too deep, it comes out too near the valence band. The crossing (+1/−1) doesn't depend on that, and lies 2.58 eV above the valence-band top. At the level (0/−1) the hole is localised on and around one Si (one with 1 C and 3 Mg neighbours). Its energy is taken from the orbital that it empties, in the distorted cell with that orbital filled, since r²SCAN would spread it out, and moves with the valence-band top from r²SCAN to HSE06.", "At a charge of −1, it has 1 C at 1.63 Å and 3 Mg at 2.44 to 2.47 Å, where N had 1 C at 1.22 Å and 3 Mg at 2.20 Å. At a charge of +1, it has 1 C at 1.72 Å, 1 N at 1.92 Å and 2 Mg at 2.47 Å, where N had 1 C at 1.22 Å and 2 Mg at 2.20 Å, and lies 0.7 Å off the site, and one N atom has moved 0.8 Å towards the defect's site. At a charge of +3, it has 2 N at 1.81 Å and 1 C at 1.86 Å, where N had 1 C at 1.22 Å, and lies 1.3 Å off the site, and one C atom has moved 0.7 Å away from the defect's site. At a charge of 0 the defect has the localised hole. 40% of its orbital is on one Si, with 23% on one N and 10% on one C nearby. The Si's bond to C, of 1.63 Å, lengthens by 0.04 Å, and its 3 bonds to Mg, of 2.44 to 2.47 Å, lengthen by between 0.01 and 0.07 Å.", "At a charge of 0 the defect can capture an electron from the conduction-band bottom, which frees 1.72 eV. The atoms then move, by 1.5 amu^½ Å in mass-weighted distance, and give 0.74 eV to phonons, so the emission peaks at 0.98 eV. Of that relaxation, 0.42 eV is the correction for the cell's size, mostly for the ions' polarisation beyond it. The motion and its forces are only those within the cell. By the forces that set off that motion, the phonons' mean energy is 96 meV, and so the Huang–Rhys factor is 7.7. That makes the band 0.63 eV wide at half its height in the cold, and 0.64 eV at 300 K. The two states' parabolas cross 0.32 eV up, which is the classical barrier to capture without light. Any error in HSE06's gap passes into these energies. Stiff modes rule the phonons' mean energy, so the Huang–Rhys factor is a lower bound. The electron is taken from its band's edge, though by this method it first traps itself in this crystal, by 0.82 eV, which would lower the zero-phonon line by as much. In our tests in GaN, this method's emission peaks were 0.15 to 0.9 eV too low.", "By this method a hole also traps itself in the perfect crystal, by 0.18 eV, so no more than the rest of its depth binds it to the defect.", "These numbers aren't settled, and are only for information. Counted from the valence-band top, the runs put the level (+1/0) at 1.79 eV.", "The size correction reaches 2.7 eV, so the energy at a charge of +3 is less sure. No charge more positive than +3 was calculated, though it may reach one, so a level may be missing, and the formation energy too high. Only the nearest neighbours are listed, so longer bonds may be left out. HSE06 often makes so wide a gap too narrow, by a few tenths of an eV or, in the widest, by over 2 eV, so levels may lie further from one edge or both than is given, and one just inside the true gap may be missed. The edges' error also passes into the formation energies of charged states, and of those with a shallow or localised carrier.", "The remaining notes are on the crystal's structure and ground state.", "Learned potentials relaxed some other structures of this formula and put them higher, and DFT didn't calculate them, so one may still be lower."]}, "run_times": {"this_property": ["Our DFT code, r²SCAN single point (4 atoms, 196 k-points): 2 s on 4 vCPUs (AMD EPYC).", "Our DFT code, HSE06 single point with band energies (4 atoms, 108 k-points, bands at 3 k-points): 5 s on 16 vCPUs (AMD EPYC).", "Our DFT code, r²SCAN single point with band energies (4 atoms, 392 k-points, bands at 4 k-points): 2 s on 4 vCPUs (AMD EPYC).", "Our DFT code, r²SCAN DFPT Γ-point phonons, permittivity and Born charges with their ground state (4 atoms, 196 k-points, 196-point k-mesh for the density and further k-points of its own for the field's response): 5 s on 4 vCPUs (AMD EPYC).", "pydefect, finite-size charge corrections, 19 runs: 1 to 3 s each on 4 vCPUs (AMD EPYC), summing to 37 s.", "Its runs, timed or not, include those on the perfect crystal, and any on an element, but not those behind its hull of competing phases."]}}